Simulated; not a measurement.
{"formula": "NaSrCrH6", "space_group": "F-43m", "property": "Bader charges", "method": {"name": "r²SCAN, with Bader's analysis of the density", "program": "our DFT code", "known_error": "In our tests on over 100 crystals, our DFT code's and VASP's mean charges of an element differed by 0.01 e in the median, and by about 0.3 e at most, in perchlorates, where our DFT code's match a calculation with all the electrons."}, "notes": ["A Bader charge is not an oxidation state: in a salt it's usually smaller, and in an alloy it also counts how the atoms share the space.", "Our own script averages the atoms' charges, and gives any maximum of the density on a bond between two like atoms of a non-metal or metalloid to those atoms.", "The remaining notes are on the crystal's structure and ground state.", "r²SCAN can choose the wrong magnetic order, or give one to a crystal that really has none."], "caution": "The crystal's structure or ground state is in some doubt; see the notes after the results.", "values": {"mean_charges_e": {"Na": 0.87, "Sr": 1.53, "Cr": 1.17, "H": -0.59}, "mean_basin_volumes_Å3": {"Na": 9.6, "Sr": 18.6, "Cr": 10.8, "H": 11.0}}, "structure": {"cell": {"a": 7.493}, "sites": [["Na", "4a", 0, 0, 0], ["Sr", "4b", 0.5, 0.5, 0.5], ["Cr", "4c", 0.25, 0.25, 0.25], ["H", "24g", 0.0214, 0.25, 0.25]], "relaxed_in": "r²SCAN", "starting_structure": "a calculated one, made by putting other elements into a structure from the Materials Project or the Crystallography Open Database and relaxing it with the learned potential PET-OMat"}, "ground_state": {"method": "r²SCAN", "program": "our DFT code", "energy_above_hull_meV_per_atom": 0, "magnetic_order": "antiferromagnetic"}, "notes_on_the_results": {"notes": ["The remaining notes are on the crystal's structure and ground state.", "Without a U, the gap in r²SCAN of a compound with moments on an open d shell can be several times too narrow."]}, "run_times": {"this_property": ["Our DFT code, r²SCAN single point with Bader charges (18 atoms, 256 k-points, spin-polarised): 15 s on 16 vCPUs (Intel Xeon)."]}}